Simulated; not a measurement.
{"formula": "Hf4ZnC2Sb", "space_group": "P-6m2", "property": "optical response and colour of a metal", "method": {"name": "r²SCAN", "program": "dft", "known_error": "In our tests on 21 metals, its reflectance near 633 nm missed the measured one by 4 percentage points in the median, but by 19 to 28 in copper, TiN and AuAl₂, and in an earlier test by 38 in VN."}, "notes": ["The spectrum is that of independent particles, without local fields or spin–orbit coupling. The free electrons' damping isn't calculated, but taken as 0.1 eV. The transitions between bands are smeared by 0.1 eV, and their lifetimes, which would smooth peaks and dips, are left out.", "A reflectance is a flat surface's at normal incidence, and the colour is that of its mirror reflection in daylight. They and ε are means over polarisations. The film is free-standing and has that mean ε, and the sunlight is AM1.5G. The sphere is far smaller than the wavelength, and a value for a range is a mean over photon energy. The dip is the lowest clear local minimum from 390 to 750 nm, and its place is only rough.", "The lowest plasmon is taken as the first energy at which ε₁ rises through zero with an ε₂ under 2, or under 5 if that zero is sharp. The strongest peak of energy loss can lie far higher. Over 8 eV ε₁ often grazes zero, so the plasmon can be many eV wide, and another zero could have counted. Its energy hasn't been tested against measurement."], "structure": {"cell": {"a": 3.328, "c": 13.992}, "sites": [["Hf", "2g", 0, 0, 0.3356], ["Hf", "2h", "1/3", "2/3", 0.1597], ["Zn", "1a", 0, 0, 0], ["C", "2i", "2/3", "1/3", 0.2482], ["Sb", "1d", "1/3", "2/3", 0.5]], "relaxed_in": "r²SCAN", "starting_structure": "a calculated one from the Open Quantum Materials Database"}, "values": {"unscreened_plasma_energy_of_free_electrons_eV": 4.08, "least_unscreened_plasma_energy_over_polarisations_eV": 2.16, "polarisation_of_plasmon_and_onset": "across c", "lowest_plasmon_eV": 18.57, "interband_onset_eV": null, "reflectance_percent": {"450 nm": 42, "550 nm": 53, "633 nm": 63, "650 nm": 62}, "permittivity_at_633_nm": {"ε1": -8.9, "ε2": 19}, "dip_in_reflectance": {"wavelength_nm": 410, "reflectance_percent": 36}, "interband_ε2": {"0.5 eV": 78, "0.75 eV": 52, "1 eV": 35, "1.25 eV": 31, "1.5 eV": 22, "2 eV": 17, "3 eV": 9.3, "5 eV": 9.5}, "plasmonic_quality_−ε1/ε2_at_633_nm": 0.47, "colour_CIELAB": {"L*": 78, "a*": 5, "b*": 13, "C*": 14}, "sunlight_absorbed_by_an_opaque_piece_percent": 41, "daylight_through_a_10_nm_film_percent": 36, "width_of_hyperbolic_range_eV": 0.0, "absorption_of_a_small_sphere_in_water_um2_per_um3": {"400 to 700 nm": 20, "700 to 1350 nm": 5.3}, "mean_interband_ε2_from_800_to_2500_nm": 41}, "ground_state": {"method": "r²SCAN", "program": "dft", "energy_above_hull_meV_per_atom": 81, "magnetic_order": "none"}, "notes_on_the_results": {"notes": ["The free electrons' plasma energy is 4.08 eV (4.8 across c and 2.2 along c). The plasmon is given for light polarised across c, where the crystal conducts best. That polarisation's ε₁ first rises through zero at 2.84 eV, but with an ε₂ of 8.1 that is too damped to count as a plasmon. The lowest zero that is sharp, or has little loss, is the plasmon at 18.57 eV.", "Up to 8 eV, the mean ε₂ of the transitions between bands has local peaks of 79 at 0.5 eV, 11 at 3.4 eV and 8.3 at 6.5 eV. For light polarised across c, the ε₂ of the transitions between bands is already over 1 at 0.3 eV, the lowest energy that is looked at, so no onset is given. A clear window, in which it stays under 1 just above the plasmon, is looked for only where the plasmon lies under 5 eV.", "At 633 nm, by axis, ε is −11 + 21i across c and −3.7 + 15i along c. Depending on the polarisation, it reflects 67% across c and 55% along c, a contrast of 12 points.", "Between 0.5 and 5 eV, a small sphere of it in water absorbs with its most prominent peak at 2.83 eV, where its cross-section for each volume is 27 μm² per μm³ and ε is −0.14 + 8.2i for the polarisation that absorbs most. By 5 eV that cross-section has risen further, to 44. The sphere's plasmon needs ε₁ near −3.5 and a small ε₂.", "From 5.19 eV to 5.90 eV, ε₁ is negative for one polarisation and positive for another, and that is the widest of several such stretches. But to count as hyperbolic it has to be larger in size than ε₂ in both, and no such range is 0.05 eV wide. Within that stretch it comes nearest at 5.52 eV, where ε is −1.3 + 7.5i across c and 1.8 + 10i along c."]}, "run_times": {"this_property": ["r²SCAN single point with independent-particle optics (8 atoms, 676 k-points, 132 bands, k·p interpolation between the k-points): 1.7 min on 4 vCPUs (AMD EPYC)."]}}